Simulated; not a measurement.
{"formula": "BaCaMgGa", "space_group": "F-43m", "property": "Bader charges", "method": {"name": "r²SCAN, with Bader's analysis of the density", "program": "our DFT code", "known_error": "In our tests on over 100 crystals, our DFT code's and VASP's mean charges of an element differed by 0.01 e in the median, and by about 0.3 e at most, in perchlorates, where our DFT code's match a calculation with all the electrons."}, "notes": ["A Bader charge is not an oxidation state: in a salt it's usually smaller, and in an alloy it also counts how the atoms share the space.", "Our own script averages the atoms' charges, and gives any maximum of the density on a bond between two like atoms of a non-metal or metalloid to those atoms.", "Electrons between the atoms, as in an electride, count as an atom's unless the density has a maximum there."], "structure": {"cell": {"a": 8.009}, "sites": [["Ba", "4a", 0, 0, 0], ["Ca", "4b", 0.5, 0.5, 0.5], ["Mg", "4c", 0.25, 0.25, 0.25], ["Ga", "4d", 0.75, 0.75, 0.75]], "relaxed_in": "r²SCAN", "starting_structure": "a calculated one from the Alexandria database"}, "values": {"mean_charges_e": {"Ba": 0.93, "Ca": 1.28, "Mg": -0.52, "Ga": -1.68}, "mean_basin_volumes_Å3": {"Ba": 30.8, "Ca": 18.0, "Mg": 34.7, "Ga": 44.9}}, "ground_state": {"method": "r²SCAN", "program": "our DFT code", "energy_above_hull_meV_per_atom": 116, "magnetic_order": "none"}, "run_times": {"this_property": ["Our DFT code, r²SCAN single point with Bader charges (4 atoms, 12×12×12 k-mesh): 12 s on 4 vCPUs (AMD EPYC)."]}}